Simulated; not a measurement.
{"what": "the O 1s and Ru 3d XPS lines at a defect", "defect": "interstitial O", "place": "3.5 Å inside the electrode from interface 1", "stack": "amorphous SiO₂ between Ru(0001) electrodes with 1.1 more O per nm²", "series": ["XPS lines: Interstitial O inside the electrode, for amorphous SiO₂ between electrodes, by the electrode"], "model": "The clean cell has 185 atoms and an area of 95 Å², with sides of 9.8 and 9.8 Å. It repeats the electrode and the oxide with no vacuum, so it's a shorted capacitor with two interfaces, whose outer planes of metal are 21.1 Å apart. The electrode is 5 atomic planes of hcp Ru(0001). It has r²SCAN's lattice. The oxide has 1 O atom beyond its formula for each interface. The learned potential PET-MAD melted the oxide and cooled it over 19 ps to its bulk's density, with springs that kept the electrode whole, the silica fully bonded and the layers from mixing. r²SCAN took the lowest of 2 such stacks, tried 14 local disturbances on it (none of the last round lowered it by over 0.06 eV), and relaxed its atoms and period. A later switch of two bonds lowered it by 0.7 eV, and is included. It is one model, and a real interface has many structures. A barrier comes from a straight line through the oxide's inner potentials, extended towards the metal, though in a glass they can bend. ", "method": "XPS binding energies by ΔSCF in VASP 6.6.1, with plane waves to 420 eV and PAW potentials, in the meta-GGA r²SCAN, the meta-GGA LAK and the GGA PBEsol, each self-consistent. A binding energy is the total energy with one core electron taken from one atom, less the ground state's, with the atoms held. The valence electrons relax about the hole. The hole is spherical and has no spin, and the other core electrons are frozen, so there are no multiplets, spin–orbit splittings, satellites or widths. The structures were relaxed beforehand in our DFT code's r²SCAN. The runs have the one k-point (¼, ¼, 0), 0.2 eV of Gaussian smearing and no spin. The electron goes to the Fermi level, so the cell stays neutral. The hole's periodic images are removed by this study's own model of a Gaussian charge between grounded plates, with the oxide's calculated optical permittivity. The metal's electrons screen the hole, partly on its own atom, whose gain is counted in the bands within about 1 eV of the Fermi level. Holes are made only in the metal and within about 5.5 Å of it, since in so small a cell a further one and its images can pull the oxide's conduction band down to the Fermi level. The defect has the lowest form that a search found near its site, from starts that were built by rule or proposed by learned potentials. It's named as it was built, and its bonds show what it became. Only a few of the added and near atoms have a hole. Most near ones were picked for a bond to an added atom or for the largest change of their potential in our DFT code, so they aren't typical. The Fermi level sets its charge. Its own images are removed by that model too, with the static permittivity and a charge that is fitted to the far atoms' levels. The PAW files are O, Ru_sv and Si_GW. Where mixing didn't settle, a run went on by direct minimisation, and any error from FEXCP is that first try's.", "known_errors": "Against measurements, this study's HSE06 values (r²SCAN's at metals) were off on average by 0.32 eV (28.4%) in 55 shifts of atoms at interfaces or defects (with the right sign in 50 of the 51 of 0.3 eV or more), 0.33 eV (12.1%) in 16 shifts between layers (with the right sign in 16 of the 16 of 0.3 eV or more) and 0.42 eV (42% of a typical shift of 1 eV) in 38 lines counted from another element's or from a metal's Fermi level. Our marks are 25% with nine right signs in ten for each of the first two groups, and 0.5 eV for the third. By those, the first misses. Without GeO₂'s values, whose miss led us to change Ge's PAW file, the first group was 0.29 eV (26.6%) off, and the first misses. 49 more measured values have no calculated one. A measured peak's assignment to a bonding is itself often inferred, and some were measured on another shell, as Ga's and Ge's 3d. Of the shifts in the first two groups, O's 12 were 0.50 eV (32.1%) off. As a test of the frozen core, HSE06's shifts between gas molecules were set against all-electron ΔSCF in PySCF: O 1s was, on average over 15 shifts, 0.02 eV (1%) off; Ru 3d was, in one shift, 0.19 eV (3%) too large. The oxide's binding energies include this model's interface dipole, and are probably too high: against 18 measurements, such stacks' barriers for electrons in our DFT code's HSE06 were 0.8 eV off on average (25%) with oxidised interfaces and 1.3 eV (42%) with stoichiometric ones, mostly too low. In r²SCAN, in two stacks on Ru, a 4 × 4 mesh of k-points lowered the metal's line by 0.12 to 0.13 eV, which can be most of a metal atom's shift, and six of the oxide's by up to 0.06 eV (6% of a shift of 1 eV). In four stacks, twice the area moved eight of the oxide's lines by −0.07 to +0.12 eV. It raised most those whose hole draws part of an electron into the oxide, as happens where the barrier is low. ", "conventions": "A shift is positive where the binding energy is higher, and counts from a layer's mean line in the clean stack: O 1s from that of the amorphous SiO₂ and Ru 3d from that of the electrode. A mean line is that of the layer's regular inner atoms, with their mean initial state and the mean screening of up to three of them. In the oxide they are those 3 to 5.5 Å from the metal, which screens them more than it would a thick film, and so unevenly that this zero is uncertain by a few tenths of an eV. A shift's initial-state part is that of the core's Kohn–Sham level in the ground state, and its final-state part is the rest, which comes from how the hole is screened. Each binding energy is calculated as a difference from the same line in a gas, and put on an absolute scale by the measured O 1s at 539.9 eV in H₂O (as given in Huang, J. Chem. Theory Comput., 20, 7990, 2024). A shift uses no measured value. Bader charges are our DFT code's, in r²SCAN, without the hole. Atoms keep their numbers in the clean stack. A depth counts from the plane that divides two layers, which an interface's own atoms can lie on either side of. Added atoms follow the last. A change is an atom's binding energy with the defect, less its own in the clean stack. Places in Å count from the defect's centre, with z across the layers.", "mean_lines_of_the_clean_stack": [{"line": "Ru 3d", "layer": "electrode", "inner_atoms": 15, "of_which_a_hole_counts_in_the_mean": 1, "shift_eV": "the zero", "Ru 3d binding energy from the Fermi level, less that of gaseous RuO₄ from the vacuum, eV": {"r²SCAN": -15.12, "LAK": -15.22, "PBEsol": -14.59}, "standard_deviation_of_their_initial_state_shifts_in_PBEsol_eV": 0.02}, {"line": "O 1s", "layer": "amorphous SiO₂", "inner_atoms": 19, "of_which_a_hole_counts_in_the_mean": 3, "shift_eV": "the zero", "standard_deviation_of_their_initial_state_shifts_in_PBEsol_eV": 0.19, "part of the line that is screening by the other layers, in the continuum model, eV": -0.68}], "the_same_atoms_in_the_clean_stack": [{"atom": "Ru31", "place": "4.2 Å into the electrode from the electrode's outer plane at interface 2", "bonds_angstrom": {"Ru29": 2.655, "Ru17": 2.662, "Ru48": 2.663, "Ru18": 2.67, "Ru47": 2.67, "Ru59": 2.679, "Ru43": 2.694, "Ru35": 2.695, "Ru42": 2.696, "Ru32": 2.696, "Ru45": 2.702, "Ru34": 2.702}, "bader_charge": -0.01, "Ru 3d shift, eV": {"r²SCAN": -0.04, "LAK": -0.04, "PBEsol": -0.02}, "parts_of_PBEsol's_shift_eV": {"initial_state": -0.03, "final_state": 0.01}, "Ru 3d binding energy from the Fermi level, less that of gaseous RuO₄ from the vacuum, eV": {"r²SCAN": -15.16, "LAK": -15.26, "PBEsol": -14.61}}, {"atom": "Ru45", "place": "4.2 Å into the electrode from the electrode's outer plane at interface 2", "bonds_angstrom": {"Ru58": 2.649, "Ru28": 2.653, "Ru46": 2.654, "Ru47": 2.661, "Ru16": 2.664, "Ru17": 2.682, "Ru33": 2.697, "Ru44": 2.699, "Ru42": 2.702, "Ru31": 2.702, "Ru34": 2.704, "Ru41": 2.71}, "bader_charge": -0.01, "Ru 3d shift, eV": {"r²SCAN": -0.02, "LAK": -0.03, "PBEsol": 0.0}, "parts_of_PBEsol's_shift_eV": {"initial_state": -0.02, "final_state": 0.02}, "Ru 3d binding energy from the Fermi level, less that of gaseous RuO₄ from the vacuum, eV": {"r²SCAN": -15.14, "LAK": -15.25, "PBEsol": -14.59}}], "with_the_defect": [{"place": "3.5 Å into the electrode from the electrode's outer plane at interface 1", "new_bonds_angstrom": {"Ru31–O186": 1.93, "Ru34–O186": 1.93, "Ru45–O186": 1.93, "Ru47–O186": 1.91}, "atoms_with_a_hole": [{"atom": "O186", "which": "added", "place": "3.5 Å into the electrode from the electrode's outer plane at interface 1", "bonds_angstrom": {"Ru47": 1.908, "Ru45": 1.927, "Ru31": 1.928, "Ru34": 1.933}, "bader_charge": -0.98, "O 1s shift, eV": {"r²SCAN": -0.6}, "parts_of_PBEsol's_shift_eV": {"initial_state": 2.36, "final_state": -2.57}, "O 1s binding energy from the Fermi level, eV": {"r²SCAN": 531.67, "LAK": 531.41, "PBEsol": 532.02}}, {"atom": "Ru31", "which": "bonded to the added O", "place": "4.1 Å into the electrode from the electrode's outer plane at interface 2", "bonds_angstrom": {"O186": 1.928, "Ru43": 2.551, "Ru32": 2.552, "Ru29": 2.567, "Ru18": 2.572, "Ru35": 2.695, "Ru42": 2.703, "Ru17": 2.716, "Ru48": 2.744, "Ru59": 2.767}, "bader_charge": 0.24, "Ru 3d shift, eV": {"r²SCAN": 0.19, "LAK": 0.2}, "parts_of_PBEsol's_shift_eV": {"initial_state": 0.23, "final_state": -0.02}, "Ru 3d binding energy from the Fermi level, less that of gaseous RuO₄ from the vacuum, eV": {"r²SCAN": -14.93, "LAK": -15.02, "PBEsol": -14.38}, "change_eV": {"r²SCAN": 0.23, "LAK": 0.23, "PBEsol": 0.23}, "parts_of_PBEsol's_change_eV": {"initial_state": 0.26, "final_state": -0.03}}, {"atom": "Ru45", "which": "bonded to the added O", "place": "4.1 Å into the electrode from the electrode's outer plane at interface 2", "bonds_angstrom": {"O186": 1.927, "Ru28": 2.554, "Ru44": 2.554, "Ru41": 2.559, "Ru16": 2.572, "Ru33": 2.692, "Ru42": 2.698, "Ru17": 2.731, "Ru58": 2.734, "Ru46": 2.751}, "bader_charge": 0.25, "Ru 3d shift, eV": {"r²SCAN": 0.19, "LAK": 0.2}, "parts_of_PBEsol's_shift_eV": {"initial_state": 0.22, "final_state": -0.01}, "Ru 3d binding energy from the Fermi level, less that of gaseous RuO₄ from the vacuum, eV": {"r²SCAN": -14.93, "LAK": -15.02, "PBEsol": -14.38}, "change_eV": {"LAK": 0.23}, "parts_of_PBEsol's_change_eV": {"initial_state": 0.24, "final_state": -0.03}}], "near_atoms_angstrom": {"O186": [0.0, 0.0, 0.0], "Ru47": [0.01, 0.03, 1.91], "Ru45": [1.25, 1.21, -0.82], "Ru31": [0.41, -1.69, -0.83], "Ru34": [-1.68, 0.49, -0.82], "Ru17": [-0.02, 0.0, -2.91], "Ru48": [-0.74, -2.59, 1.49], "Ru58": [2.62, 0.67, 1.48], "Ru59": [1.85, -1.95, 1.52], "Ru51": [-2.63, -0.62, 1.5], "Ru46": [0.75, 2.59, 1.51], "Ru50": [-1.88, 1.95, 1.5], "Ru42": [2.98, -0.85, -0.71], "Ru35": [-2.24, -2.14, -0.71], "Ru33": [-0.74, 3.02, -0.7], "Ru20": [-1.89, 1.98, -2.87], "Ru28": [2.63, 0.66, -2.9]}, "PBEsol's initial-state changes of the near atoms' lines, with no hole, eV": {"Ru47 3d": 0.14, "Ru45 3d": 0.24, "Ru31 3d": 0.26, "Ru34 3d": 0.26, "Ru17 3d": 0.0, "Ru48 3d": -0.05, "Ru58 3d": -0.04, "Ru59 3d": -0.06, "Ru51 3d": -0.06, "Ru46 3d": -0.06, "Ru50 3d": -0.05, "Ru42 3d": -0.05, "Ru35 3d": -0.07, "Ru33 3d": -0.04, "Ru20 3d": 0.08, "Ru28 3d": 0.05}}], "agreement_of_the_functionals_on_the_changes": {"margin": 0.1, "all methods": {"on_each_atom's_sign": {"agree": 2, "disagree": 0}, "on_each_pair's_order": {"agree": 0, "disagree": 0, "too_close_to_tell": 1}}, "LAK against r²SCAN": {"on_each_atom's_sign": {"agree": 2, "disagree": 0}, "on_each_pair's_order": {"agree": 0, "disagree": 0, "too_close_to_tell": 1}, "mean_difference": 0.01, "mean_absolute_difference_as_percent_of_the_mean_size": 4.5, "mean_absolute_difference_in_changes_between_atoms_as_percent_of_their_mean_size": null}, "PBEsol against r²SCAN": {"on_each_atom's_sign": {"agree": 2, "disagree": 0}, "on_each_pair's_order": {"agree": 0, "disagree": 0, "too_close_to_tell": 1}, "mean_difference": 0.0, "mean_absolute_difference_as_percent_of_the_mean_size": 0.0, "mean_absolute_difference_in_changes_between_atoms_as_percent_of_their_mean_size": null}}, "median minutes for one hole on 32 CPUs, with each functional starting from the last one's orbitals": {"PBEsol": 11.5, "r²SCAN": 6.0, "LAK": 14.2}, "run_times": ["single points of the ground state in VASP, in PBEsol, then r²SCAN, then LAK, 2 runs (185 to 186 atoms): 2,682 to 3,720 s each on 32 vCPUs (AMD EPYC).", "single points with a core hole in VASP, in PBEsol, then r²SCAN, then LAK, 9 runs (185 to 186 atoms): 1,368 to 2,377 s each on 32 vCPUs (AMD EPYC, Intel Xeon)."]}